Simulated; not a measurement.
{"formula": "Ba2Ni7F18", "space_group": "P-1", "property": "electronic permittivity and Born charges", "method": {"name": "HSE06 perturbation theory, with the ions held, on the structure from r²SCAN+U (U = 2.4 eV on Ni), in its magnetic order", "program": "dft", "known_error": "In our tests of HSE06 on 15 magnetic insulators, beside four in which it gave no value or didn't finish, the electronic permittivity was typically 6% from the measured one, and no crystal's mean error was much over 10%, except in two compounds of Eu, whose values were 20 and 51% too high."}, "notes": ["The indices and the reflectance, at normal incidence, hold well below the gap and above the vibrations, and the polarisability is by Clausius and Mossotti's relation. A single permittivity is a mean over directions, and the single index and the reflectance follow from the mean electronic permittivity. The principal indices are listed lowest first, and the birefringence is their spread.", "Tensors have x along a and y in the plane of a and b, and a Born tensor is that of the atom at its site's listed position, with a row for each direction of the field. An element's sites are numbered in the structure's order.", "The structure's stability wasn't tested in HSE06.", "The remaining notes are on the crystal's structure and ground state.", "In our tests on five chlorides and bromides, the gap in r²SCAN with a U was up to 1.5 eV too narrow. We have tested no fluoride, whose gap may be several eV too narrow.", "r²SCAN+U can choose the wrong magnetic order, or give one to a crystal that really has none."], "values": {"electronic_permittivity": 2.44, "refractive_index": 1.56, "principal_refractive_indices": [1.553, 1.564, 1.573], "birefringence": 0.02, "reflectance_below_the_gap": 0.048, "electronic_polarisability_Å3_per_formula_unit": 25.8, "electronic_permittivity_tensor": [[2.46, 0.01, -0.02], [0.01, 2.44, 0.01], [-0.02, 0.01, 2.44]], "born_charges_e": [{"site": "Ba", "mean": 2.71, "tensor": [[2.73, 0.01, 0.03], [0.03, 2.66, 0.06], [0.05, 0.04, 2.72]]}, {"site": "Ni1", "mean": 2.15, "tensor": [[2.06, -0.12, -0.12], [-0.17, 2.19, 0.07], [-0.21, -0.12, 2.2]]}, {"site": "Ni2", "mean": 2.07, "tensor": [[2.2, 0.1, -0.16], [0.04, 1.99, 0.03], [-0.11, 0.06, 2.01]]}, {"site": "Ni3", "mean": 2.16, "tensor": [[2.12, -0.04, 0], [-0.02, 2.19, -0.03], [-0.03, -0.04, 2.17]]}, {"site": "Ni4", "mean": 2.12, "tensor": [[2.11, 0.04, -0.1], [0.08, 2.17, 0.01], [-0.09, 0.11, 2.07]]}, {"site": "F1", "mean": -1.15, "tensor": [[-0.94, 0.02, 0.07], [0.03, -1.37, 0.24], [0.07, 0.28, -1.14]]}, {"site": "F2", "mean": -1.11, "tensor": [[-1.36, -0.22, -0.13], [-0.2, -0.78, -0.26], [-0.12, -0.26, -1.17]]}, {"site": "F3", "mean": -1.14, "tensor": [[-1.01, 0.19, 0.04], [0.16, -1.44, 0.08], [0.05, 0.05, -0.97]]}, {"site": "F4", "mean": -1.09, "tensor": [[-1.05, -0.18, -0.11], [-0.17, -0.8, -0.26], [-0.1, -0.26, -1.41]]}, {"site": "F5", "mean": -1.16, "tensor": [[-1.29, -0.07, 0.09], [-0.07, -0.99, -0.02], [0.09, 0.03, -1.2]]}, {"site": "F6", "mean": -1.13, "tensor": [[-0.95, 0.16, 0.1], [0.19, -1.37, 0.22], [0.09, 0.19, -1.07]]}, {"site": "F7", "mean": -1.1, "tensor": [[-0.97, -0.04, 0.1], [-0.06, -1.14, 0.02], [0.09, -0.01, -1.19]]}, {"site": "F8", "mean": -1.13, "tensor": [[-1.17, -0.1, 0.02], [-0.11, -1.05, 0.1], [0.01, 0.08, -1.16]]}, {"site": "F9", "mean": -1.13, "tensor": [[-1.45, 0.19, 0.12], [0.18, -1.16, -0.22], [0.11, -0.23, -0.77]]}]}, "structure": {"cell": {"a": 6.922, "b": 7.225, "c": 7.446, "alpha": 94.44, "beta": 93.24, "gamma": 115.76}, "sites": [["Ba", "2i", 0.3132, 0.6928, 0.1339], ["Ni", "1a", 0, 0, 0], ["Ni", "2i", 0.1818, 0.3848, 0.6962], ["Ni", "2i", 0.1903, 0.8769, 0.6823], ["Ni", "2i", 0.3948, 0.2786, 0.3825], ["F", "2i", 0.0807, 0.2833, 0.929], ["F", "2i", 0.0964, 0.1249, 0.2602], ["F", "2i", 0.0986, 0.6055, 0.7796], ["F", "2i", 0.1084, 0.7717, 0.4257], ["F", "2i", 0.283, 0.0077, 0.9436], ["F", "2i", 0.2953, 0.1754, 0.6212], ["F", "2i", 0.318, 0.5128, 0.4727], ["F", "2i", 0.4802, 0.5615, 0.8232], ["F", "2i", 0.4957, 0.9224, 0.6812]], "relaxed_in": "r²SCAN+U (U = 2.4 eV on Ni)", "starting_structure": "a measured one from the Crystallography Open Database"}, "ground_state": {"method": "r²SCAN+U", "program": "dft", "energy_above_hull_meV_per_atom": 0, "magnetic_order": "ferrimagnetic"}, "run_times": {"this_property": ["HSE06 single point (27 atoms, 8 k-points, spin-polarised): 42 s on 16 vCPUs (AMD EPYC).", "HSE06 DFPT permittivity and Born charges with their ground state (27 atoms, 8 k-points, spin-polarised): 23 min on 16 vCPUs (AMD EPYC).", "Together these used 6.4 vCPU-hours."]}}